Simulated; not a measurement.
{"formula": "Sr3AlP3", "space_group": "Cmce", "property": "self-trapping of a carrier as a small polaron", "of": {"carrier": "hole"}, "method": {"name": "r²SCAN+rVV10 supercell at one k-point, searched from several distortions in PBEsol, with the carrier's self-interaction avoided by taking its energy from an orbital of the distorted, neutral cell and its forces from a run with a twentieth of it, and corrected for the cell's size", "program": "VASP 6.6.1, with our DFT code for the permittivities, and pydefect 0.10.1 for the correction", "known_error": "In 34 cases in oxides and halides, of which only three were free holes, it agreed with measurement on whether a carrier traps itself."}, "notes": ["A starting distortion around a single atom was calculated for P, and for no other element.", "Only a few of the crystal's bonds and sites were distorted, so a trap elsewhere isn't ruled out.", "The remaining notes are on the crystal's structure and ground state.", "The gap in r²SCAN+rVV10 is typically 20 to 30% too narrow, by our tests."], "caution": "Some of these results are doubtful; see the notes after them.", "values": {"trapping_energy_eV": 0.0}, "structure": {"cell": {"a": 18.642, "b": 6.435, "c": 12.372}, "sites": [["Sr", "8f", 0, 0.1688, 0.1529], ["Sr", "16g", 0.1772, 0.1848, 0.8684], ["Al", "8d", 0.4159, 0, 0], ["P", "8f", 0, 0.2075, 0.4003], ["P", "16g", 0.1576, 0.2004, 0.6189]], "relaxed_in": "r²SCAN+rVV10", "starting_structure": "a calculated one from the Alexandria database"}, "ground_state": {"method": "r²SCAN+rVV10", "program": "our DFT code", "energy_above_hull_meV_per_atom": 0, "magnetic_order": "none"}, "notes_on_the_results": {"notes": ["The supercell has 56 atoms, and its images lie 9.9 Å apart. In that cell, at one mean-value k-point, away from Γ, VASP relaxed two starting distortions with PBEsol, and then with r²SCAN+rVV10 the lowest that stayed localised. In r²SCAN+rVV10, at that k-point, the undistorted cell's highest filled orbital is 82% on P and 16% on Sr, counting only what lies within spheres about the atoms.", "No self-trapped hole was found. Held on a pair of P that were 3.94 Å apart, it costs 0.08 eV more than a free hole at the valence-band top, and is on the verge of spreading out. So the trapping energy is given as 0, though that cost is within this method's error. A large polaron, wider than the cell, isn't ruled out.", "The remaining notes are on the crystal's structure and ground state.", "Learned potentials relaxed some other structures of this formula and put them higher, and DFT didn't calculate them, so one may still be lower."]}, "run_times": {"this_property": ["Our DFT code, r²SCAN single point (28 atoms, 12 k-points): 15 s on 4 vCPUs (AMD EPYC).", "Our DFT code, r²SCAN single point (28 atoms, 48 k-points): 19 s on 16 vCPUs (AMD EPYC).", "Our DFT code, r²SCAN single point with band energies (28 atoms, 12 k-points, bands at 31 k-points): 17 s on 16 vCPUs (AMD EPYC).", "Our DFT code, r²SCAN single point with band energies (28 atoms, 12 k-points, bands at 4 k-points): 19 s on 4 vCPUs (AMD EPYC).", "Our DFT code, r²SCAN DFPT Γ-point phonons, permittivity and Born charges with their ground state (28 atoms, 45 k-points, further k-points of its own for the field's response): 3.6 min on 16 vCPUs (AMD EPYC).", "pydefect, finite-size charge corrections, 3 runs: 4 s each on 4 vCPUs (AMD EPYC), summing to 12 s."]}}